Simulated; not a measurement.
{"formula": "Cu3TaTe4", "space_group": "P-43m", "property": "point defect", "of": {"defect": "Te vacancy"}, "method": {"name": "DD-RSH-CAM supercell at one k-point, with the atoms held where r²SCAN+rVV10 left them after a search in PBEsol, and corrected for its size", "program": "VASP 6.6.1, with our DFT code for the band gap and the permittivities, and pydefect 0.10.1 for the correction", "known_error": "Seven anion vacancies' levels were 0.2 eV from measured ones on average."}, "notes": ["Charges from +2 to −2 were calculated, in a supercell of 48 atoms whose images lie 10.2 Å apart. There, at one mean-value k-point, away from Γ, VASP relaxed eleven defect structures with PBEsol, and then, with r²SCAN+rVV10, the best at each charge that the defect held. A relaxation stops, often at its first step in the second functional, once it is predicted to gain under 4 meV more in the first or 8 meV in the second, and that gain is counted. One that runs out of steps may have up to 50 meV left. The size correction (after Kumagai and Oba) uses a static permittivity of 9.2.", "The remaining notes are on the crystal's structure and ground state.", "r²SCAN+rVV10 puts Cu's and Ag's filled d levels too high, so such a compound's gap is typically 0.6 to 1.1 eV too narrow, and can close."], "caution": "Some of these results are doubtful; see the notes after them.", "values": {"host_band_gap_eV": 1.86, "stable_charges": [1, 0, -1], "transition_levels": [{"charges": "+1/0", "above_valence_band_eV": 0.35, "below_conduction_band_eV": 1.5}, {"charges": "0/-1", "above_valence_band_eV": 1.69, "below_conduction_band_eV": 0.16}]}, "structure": {"cell": {"a": 5.903}, "sites": [["Cu", "3c", 0, 0.5, 0.5], ["Ta", "1b", 0.5, 0.5, 0.5], ["Te", "4e", 0.2409, 0.2409, 0.2409]], "relaxed_in": "r²SCAN+rVV10", "starting_structure": "a calculated one from the Materials Project"}, "ground_state": {"method": "r²SCAN+rVV10", "program": "our DFT code", "energy_above_hull_meV_per_atom": 0, "magnetic_order": "none"}, "notes_on_the_results": {"notes": ["VASP then ran DD-RSH-CAM on five of the defect's structures and on the perfect cell, with the atoms held. Those are the states that were stable in r²SCAN or might become so, and the hybrid hasn't tested any other charge. The valence-band top is the perfect cell's highest level, moved by r²SCAN's step from its k-point to the true top, and the gap of 1.9 eV is DD-RSH-CAM's by our DFT code. These values leave out spin–orbit coupling, which narrows the ground state's gap by 0.09 eV. DD-RSH-CAM's share of exact exchange falls from 100% at short range to 11% at long range, which is the inverse of the crystal's electronic permittivity, and is half way between at 0.4 Å. Where a band edge is made of d levels whose shell isn't full, DD-RSH-CAM's gap can be far too wide: by 1 to 3 eV in the monoxides from MnO to NiO (Liu et al., 2020, J. Phys.: Condens. Matter 32, 015502). In our tests it is 0.7 eV too wide in TiO₂, whose shell is empty, and in LiCoO₂, whose cobalt has no moment, it is 6.5 eV where HSE06 gives 4.2. In our tests DD-RSH-CAM gives Cu₂O its measured gap, but makes those of CuCl, CuBr and CuI 0.5 to 0.8 eV too wide.", "As the Fermi level rises through the gap, the defect's charge goes from +1 to 0, then −1. (+1/0) lies 0.35 eV above the valence-band top and 1.50 eV below the conduction-band bottom. (0/−1) lies 1.69 eV above the valence-band top and 0.16 eV below the conduction-band bottom.", "Counting from the valence-band top, the study from r²SCAN+rVV10's energies, in HSE06's gap of 1.7 eV, has (+1/0) at 0.48 eV; (0/−1) at 1.42 eV. That puts (+1/0) 1.23 eV and (0/−1) 0.30 eV below HSE06's conduction-band bottom.", "At a charge of +1, with one unpaired electron and 73% of the atoms' spin on one Ta, its 3 nearest Cu (at first 2.59 Å away) move about 0.2 Å outwards, and its nearest Ta (at first 2.65 Å away) moves about 0.05 Å outwards. At a charge of 0, its 3 nearest Cu (at first 2.59 Å away) move by 0.3 to 0.5 Å inwards, and its nearest Ta (at first 2.65 Å away) moves about 0.1 Å outwards. At a charge of −1, with one unpaired electron and 58% of the atoms' spin on one Ta, its 3 nearest Cu (at first 2.59 Å away) move by 0.2 to 0.7 Å inwards, and its nearest Ta (at first 2.65 Å away) moves about 0.05 Å outwards.", "At a charge of −1, DD-RSH-CAM leaves a force of 1.1 eV/Å, net of any in the perfect cell, on an atom, so that state might gain up to some tenths of an eV by relaxing."]}, "run_times": {"this_property": ["Our DFT code, r²SCAN DFPT permittivity and Born charges with their ground state (8 atoms, 5×5×5 k-mesh, further k-points of its own for the field's response): 28 s on 4 vCPUs (AMD EPYC).", "Our DFT code, RPA@r²SCAN dielectric matrix at one q-point with its ground state (8 atoms, 4 k-points, 858 empty bands, 150 eV screening cutoff): 11 s on 16 vCPUs (AMD EPYC).", "Our DFT code, DD-RSH-CAM single point (8 atoms, 5×5×5 k-mesh): 49 s on 16 vCPUs (AMD EPYC).", "Our DFT code, DD-RSH-CAM's screened stand-in single point with band energies (8 atoms, 5×5×5 k-mesh, bands at 6 k-points): 3.0 min on 16 vCPUs (AMD EPYC).", "Our DFT code, r²SCAN single point, 2 runs (8 atoms): 6 s (54 k-points) and 14 s (256 k-points) on 4 vCPUs.", "Our DFT code, r²SCAN single point with band energies, 3 runs (8 atoms): from 7 s (5×5×5 k-mesh, bands at 4 k-points) to 19 s (54 k-points, bands at 29 k-points) on 4 vCPUs, summing to 38 s.", "Our DFT code, HSE06 single point with band energies (8 atoms, 5×5×5 k-mesh, bands at 6 k-points): 1.9 min on 16 vCPUs (Intel Xeon).", "Our DFT code, r²SCAN DFPT Γ-point phonons, permittivity and Born charges with their ground state (8 atoms, 5×5×5 k-mesh, further k-points of its own for the field's response): 22 s on 16 vCPUs (AMD EPYC).", "pydefect, finite-size charge corrections, 17 runs: 2 to 3 s each on 4 vCPUs, summing to 39 s.", "Its runs, timed or not, include those on the perfect crystal, and the semilocal search for the defect's structures."]}}